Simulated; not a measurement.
{"formula": "CdZnS2", "space_group": "P3m1", "property": "elastic stiffness", "method": {"name": "r²SCAN, from the stresses under strains of about 1% with the atoms relaxed, at 0 K", "program": "dft", "known_error": "In our tests of r²SCAN on semiconductors and insulators without moments, the bulk modulus was typically 6% from the measured one (167 crystals), and the shear modulus 4%, mostly too high (57)."}, "notes": ["The constants are the independent ones, in Voigt's notation, with x along a and y in the plane of a and b.", "The first three moduli are a polycrystal's, as Hill's means of Reuss's and Voigt's bounds, and they give the sound speeds and the Debye temperature. The hydrostatic bulk modulus is a single crystal's, in the limit of zero pressure. The minimum conductivity is Cahill's estimate of what vibrations alone would carry in the same solid fully disordered, at high temperature, and isn't the crystal's.", "An elastically stable crystal can still have unstable vibrations.", "The remaining notes are on the crystal's structure and ground state.", "The gap in r²SCAN is typically 20 to 30% too narrow, by our tests."], "structure": {"cell": {"a": 3.965, "c": 6.576}, "sites": [["Cd", "1a", 0, 0, 0], ["Zn", "1b", "1/3", "2/3", 0.4932], ["S", "1a", 0, 0, 0.3852], ["S", "1b", "1/3", "2/3", 0.8468]], "relaxed_in": "r²SCAN", "starting_structure": "a calculated one from the Materials Project"}, "values": {"bulk_modulus_GPa": 66.5, "shear_modulus_GPa": 23.3, "young_modulus_GPa": 62.5, "poisson_ratio": 0.34, "elastically_stable": true, "elastic_constants_GPa": {"C11": 95.1, "C12": 50.9, "C13": 45.6, "C33": 127, "C44": 19.6, "C14": 0.4}, "density_g_per_cm3": 4.49, "hydrostatic_bulk_modulus_GPa": 66.1, "bulk_modulus_bounds_GPa": [66.1, 66.8], "shear_modulus_bounds_GPa": [22.6, 23.9], "universal_anisotropy_index": 0.3, "bulk_over_shear_modulus": 2.86, "young_moduli_along_x_y_z_GPa": [63.6, 63.6, 98.5], "linear_compressibilities_along_x_y_z_per_TPa": [5.66, 5.66, 3.81], "longitudinal_sound_speed_km_per_s": 4.66, "transverse_sound_speed_km_per_s": 2.28, "mean_sound_speed_km_per_s": 2.56, "debye_temperature_K": 270, "minimum_lattice_thermal_conductivity_W_per_m_K": 0.65}, "ground_state": {"method": "r²SCAN", "program": "dft", "energy_above_hull_meV_per_atom": 36, "magnetic_order": "none"}, "notes_on_the_results": {"notes": ["The remaining notes are on the crystal's structure and ground state.", "Another structure of this formula, one built by analogy in space group I-42d, lies 28 meV per atom below the crystal."]}, "run_times": {"this_property": ["r²SCAN relaxation in a fixed cell for the elastic constants, 5 runs (4 atoms, 243 k-points): from 6 s (1 step) to 15 s (4 steps) on 4 vCPUs (AMD EPYC), summing to 63 s."]}}